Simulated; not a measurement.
{"formula": "CuMgAs2O7", "space_group": "P2_1/c", "property": "electric field gradients and quadrupole couplings", "method": {"name": "r²SCAN+U (U = 3 eV on Cu)", "program": "dft", "known_error": "In our tests on 74 crystals, none a known magnet or with a U, 83 quadrupole couplings lay typically 10% from the measured ones, but small ones can be far off, and in four salts with nearly degenerate d orbitals Fe's Mössbauer splittings were mostly 1.6 to 3 times too large."}, "notes": ["The gradients are for atoms at rest. Vzz is the tensor's principal value of largest size. A coupling is the size of eQVzz/h, for the isotope's tabulated quadrupole moment Q (Stone, IAEA, INDC(NDS)-0833, 2021). A site's number counts its element's sites in the structure's order.", "The gradients are those of the magnetic state, whose order, uneven filling of the orbitals or slight distortion can give a site a gradient or an asymmetry that the structure's symmetry forbids. Where it makes a site's atoms differ, the largest is given. An NQR line leaves out the hyperfine field of that order, which would split it.", "The remaining notes are on the crystal's structure and ground state.", "In our tests on ten oxides and oxychlorides of divalent Cu, the gap in r²SCAN with a U missed measured ones by 0.4 eV on average, and was from 1.0 too narrow to 0.4 too wide.", "r²SCAN+U can choose the wrong magnetic order, or give one to a crystal that really has none."], "caution": "The crystal's structure or ground state is in some doubt; see the notes after the results.", "values": {"sites": {"Cu": {"Vzz_1e21_V_per_m2": -19.1, "asymmetry": 0.57, "Vzz_axis": "at 81° to its shortest bond (to O)", "isotope": "63Cu", "quadrupole_coupling_size_MHz": 102, "highest_NQR_line_MHz": 53.5}, "Mg": {"Vzz_1e21_V_per_m2": 1.12, "asymmetry": 0.46, "isotope": "25Mg", "quadrupole_coupling_size_MHz": 5.38, "highest_NQR_line_MHz": 1.55}, "As1": {"Vzz_1e21_V_per_m2": 12.0, "asymmetry": 0.17, "isotope": "75As", "quadrupole_coupling_size_MHz": 90.2, "highest_NQR_line_MHz": 45.3}, "As2": {"Vzz_1e21_V_per_m2": 12.8, "asymmetry": 0.27, "isotope": "75As", "quadrupole_coupling_size_MHz": 96.6, "highest_NQR_line_MHz": 48.9}, "O1": {"Vzz_1e21_V_per_m2": 13.5, "asymmetry": 0.56, "isotope": "17O", "quadrupole_coupling_size_MHz": 8.35, "highest_NQR_line_MHz": 2.38}, "O2": {"Vzz_1e21_V_per_m2": 13.7, "asymmetry": 0.33, "isotope": "17O", "quadrupole_coupling_size_MHz": 8.46, "highest_NQR_line_MHz": 2.49}, "O3": {"Vzz_1e21_V_per_m2": 13.4, "asymmetry": 0.37, "isotope": "17O", "quadrupole_coupling_size_MHz": 8.31, "highest_NQR_line_MHz": 2.43}, "O4": {"Vzz_1e21_V_per_m2": 14.9, "asymmetry": 0.58, "isotope": "17O", "quadrupole_coupling_size_MHz": 9.2, "highest_NQR_line_MHz": 2.61}, "O5": {"Vzz_1e21_V_per_m2": 13.1, "asymmetry": 0.44, "isotope": "17O", "quadrupole_coupling_size_MHz": 8.13, "highest_NQR_line_MHz": 2.36}, "O6": {"Vzz_1e21_V_per_m2": 15.6, "asymmetry": 0.24, "isotope": "17O", "quadrupole_coupling_size_MHz": 9.68, "highest_NQR_line_MHz": 2.87}, "O7": {"Vzz_1e21_V_per_m2": 13.5, "asymmetry": 0.34, "isotope": "17O", "quadrupole_coupling_size_MHz": 8.38, "highest_NQR_line_MHz": 2.46}}}, "structure": {"cell": {"a": 7.111, "b": 8.433, "c": 9.57, "beta": 113.23}, "sites": [["Cu", "4e", 0.2039, 0.0624, 0.3346], ["Mg", "4e", 0.2642, 0.0685, 0.8907], ["As", "4e", 0.0362, 0.7242, 0.9668], ["As", "4e", 0.4535, 0.7325, 0.2661], ["O", "4e", 0.0099, 0.0775, 0.6619], ["O", "4e", 0.0665, 0.6012, 0.3995], ["O", "4e", 0.1339, 0.2346, 0.4513], ["O", "4e", 0.2636, 0.6529, 0.1028], ["O", "4e", 0.3483, 0.2431, 0.2887], ["O", "4e", 0.3931, 0.592, 0.8119], ["O", "4e", 0.4861, 0.5923, 0.3963]], "relaxed_in": "r²SCAN+U (U = 3 eV on Cu)", "starting_structure": "a calculated one from the Materials Project"}, "ground_state": {"method": "r²SCAN+U", "program": "dft", "energy_above_hull_meV_per_atom": 2, "magnetic_order": "antiferromagnetic"}, "notes_on_the_results": {"notes": ["By Löwdin's projections, Cu's d orbitals hold 9.22 electrons, and dxy + dx²−y² − (dxz + dyz)/2 − dz² is −0.69, with z along the axis of Vzz. These counts move charge from anions to cations, so they compare only between sites with like neighbours, and to about 0.03 electron. A positive imbalance makes Vzz more positive, but uneven p orbitals, which aren't counted, often outweigh it.", "The remaining notes are on the crystal's structure and ground state.", "The electrons with a U may settle in several states, and this is the lowest that a search found in this cell."]}, "run_times": {"this_property": ["r²SCAN+U single point with electric field gradients (44 atoms, 72 k-points, spin-polarised): 2.2 min on 16 vCPUs (AMD EPYC).", "r²SCAN+U single point (44 atoms, 72 k-points, spin-polarised): 2.8 min on 16 vCPUs (AMD EPYC).", "Together these used 81 vCPU-minutes."]}}